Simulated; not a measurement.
{"formula": "Na2PtSe2", "space_group": "Cmc2_1", "property": "point defect", "of": {"defect": "interstitial Na"}, "method": {"name": "HSE06 supercell at one k-point, with the atoms held where r²SCAN left them after a search in PBEsol, and corrected for its size", "program": "VASP 6.6.1, with our DFT code for the band gap and the permittivities, and pydefect 0.10.1 for the correction"}, "notes": ["Charges from +1 to −1 were calculated, in a supercell of 50 atoms whose images lie 10.7 Å apart. There, at one mean-value k-point, away from Γ, VASP relaxed six defect structures with PBEsol, and then, with r²SCAN, the best at each charge that the defect held. A relaxation stops, often at its first step in the second functional, once it is predicted to gain under 4 meV more in the first or 8 meV in the second, and that gain is counted. One that runs out of steps may have up to 50 meV left. The size correction (after Kumagai and Oba) uses a static permittivity of 7.9 to 16.2 by axis.", "This method can miss carriers that trap themselves on low-spin Co in its oxides, so it may miss one on Pt here, and a shallow level may in truth be deep.", "Only its likeliest places were calculated, so a lower one may have been missed. Only the nearest neighbours are listed, so longer bonds may be left out.", "A shallow level's depth isn't the hybrid's own, since the model takes its mass and permittivity from the study in r²SCAN.", "The remaining notes are on the crystal's structure and ground state.", "The gap in r²SCAN is typically 20 to 30% too narrow, by our tests."], "caution": "Some of these results are doubtful; see the notes after them.", "structure": {"cell": {"a": 3.709, "b": 10.748, "c": 11.309}, "sites": [["Na", "4a", 0, 0.0618, 0], ["Na", "4a", 0, 0.3253, 0.2287], ["Pt", "4a", 0, 0.3632, 0.882], ["Se", "4a", 0, 0.0511, 0.2611], ["Se", "4a", 0, 0.2225, 0.503]], "relaxed_in": "r²SCAN", "starting_structure": "a calculated one from the Materials Project"}, "values": {"host_band_gap_eV": 1.83, "stable_charges": [1, 0], "transition_levels": [{"charges": "+1/0", "above_valence_band_eV": 1.76, "below_conduction_band_eV": 0.06, "kind": "shallow donor"}]}, "ground_state": {"method": "r²SCAN", "program": "our DFT code", "energy_above_hull_meV_per_atom": 0, "magnetic_order": "none"}, "notes_on_the_results": {"notes": ["VASP then ran HSE06 on two of the defect's structures and on the perfect cell, with the atoms held. Those are the states that were stable in r²SCAN or might become so, and the hybrid hasn't tested any other charge. The valence-band top is the perfect cell's highest level, moved by r²SCAN's step from its k-point to the true top, and the gap of 1.8 eV is HSE06's by our DFT code. These values leave out spin–orbit coupling, which narrows the ground state's gap by 0.02 eV.", "As the Fermi level rises through the gap, the defect's charge goes from +1 to 0. (+1/0) is shallow: no deeper state of its electron was found, and a hydrogen-like model with a calculated band mass of 0.6 free-electron masses binds it by roughly 0.062 eV. No negative state was found to be stable in the gap.", "Counting from the valence-band top, the study from r²SCAN's energies, in the same gap, has (+1/0) shallow, about 0.062 eV from the conduction-band bottom by a hydrogen-like model.", "At a charge of +1, it has 3 Na at 2.72 to 2.98 Å, 5 Se at 2.76 to 3.18 Å and 1 Pt at 2.87 Å.", "In HSE06 some of the charge is in a band at a charge of 0, so that state is left out.", "These further numbers aren't settled. A state at a charge of 0 isn't counted, since some of the charge is in a band. If it is counted, then by HSE06's own states, at +1 and 0, (+1/0) lies 0.00 eV below the conduction-band bottom. The energy of so spread an electron depends on the cell. At its one k-point, the perfect crystal's lowest empty level lies 0.27 eV above the conduction-band bottom, and the electron gains up to 0.12 eV by exchange with itself.", "The remaining notes are on the crystal's structure and ground state.", "An estimate puts this formula's other structure higher. It rests on a stored DFT result in our DFT code's r²SCAN+rVV10, shifted by a fit to the scale of our DFT code's r²SCAN. Only the shift depends on a structure that a learned potential relaxed."], "on_the_method": {"known_error": "This sort of defect wasn't checked systematically, but donors' levels deeper than 0.1 eV were 0.3 eV from measured ones on average, and anion vacancies' 0.5 eV."}}, "run_times": {"this_property": ["Our DFT code, r²SCAN single point (10 atoms, 48 k-points): 9 s on 4 vCPUs (AMD EPYC).", "Our DFT code, HSE06 single point with band energies (10 atoms, 96 k-points, bands at 4 k-points): 2.0 min on 16 vCPUs (AMD EPYC).", "Our DFT code, r²SCAN single point with band energies (10 atoms, 96 k-points, bands at 4 k-points): 14 s on 4 vCPUs (AMD EPYC).", "Our DFT code, r²SCAN DFPT Γ-point phonons, permittivity and Born charges with their ground state (10 atoms, 80 k-points, further k-points of its own for the field's response): 51 s on 16 vCPUs (AMD EPYC).", "pydefect, finite-size charge corrections, 7 runs: 2 to 3 s each on 4 vCPUs (Intel Xeon), summing to 15 s.", "Its runs, timed or not, include those on the perfect crystal, and the semilocal search for the defect's structures."]}}